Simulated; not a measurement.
{"formula": "HfZrPd", "space_group": "P4/nmm", "property": "relaxed structure and formation energy", "method": {"name": "r²SCAN", "program": "dft", "known_error": "On alloys and other crystals with few anions or none in our tests, it missed measured formation enthalpies by 0.05 eV per atom and volumes by 1.5% on average. Its competing phases and elements may have used any of our builds. Put on one zero, their energies agreed within 0.13 meV per atom in nine of ten, but about one magnetic run in fifty ended in another state."}, "notes": ["A learned potential took the relaxation's first steps, and DFT finished it. No distortion of lower symmetry was looked for, except any that an order of spins or orbitals brings, so the crystal may be unstable against one.", "The values with spin–orbit coupling rest on a further run, with no atom moved. All the others leave it out.", "The hull is built from a list of measured and predicted phases of these elements, in the same method. Most of those were relaxed by a learned potential and then loosely by DFT, which in a few left the potential's cell as it was.", "In our tests the cohesive energies of 22 transition metals missed by 0.4 eV per atom on average, and a compound carries its elements' errors in proportion.", "The states at the Fermi level are averaged over about 0.1 eV.", "The formation energy is relative to hcp Hf, ω-Zr (lower in r²SCAN than its usual form) and fcc Pd (ferromagnetic in r²SCAN, unlike the real metal; the moments lower that metal by about 10 meV per Pd atom)."], "values": {"formation_energy_eV_per_atom": -0.502, "energy_above_hull_meV_per_atom": 1, "cohesive_energy_eV_per_atom": 5.89, "band_gap_eV": 0.0, "states_at_fermi_level_per_eV_per_atom": 0.6, "unenhanced_sommerfeld_coefficient_mJ_per_K2_per_mol_of_atoms": 1.42, "density_g_per_cm3": 10.61, "volume_Å3_per_atom": 19.63, "magnetic_order": "none", "formation_energy_with_spin_orbit_eV_per_atom": -0.502, "band_gap_with_spin_orbit_eV": 0.0, "states_at_fermi_level_with_spin_orbit_per_eV_per_atom": 0.6, "dimensions_of_bonding": 3, "is_polar": false, "nearest_neighbours_Å": {"Hf–Pd": 2.87, "Zr–Pd": 2.91}, "neighbours": {"Hf": "4 Pd at 2.87 Å, 8 Hf (4 at 3.05 and 4 at 3.30 Å) and 1 Zr at 3.40 Å", "Zr": "4 Pd at 2.91 Å, 8 Zr (4 at 3.10 and 4 at 3.30 Å) and 1 Hf at 3.40 Å", "Pd": "4 Hf at 2.87 Å, 4 Zr at 2.91 Å and 4 Pd at 3.30 Å"}, "lowest_mixture_of_other_formulas": [{"formula": "Hf3ZrPd2", "space_group": "P4mm", "share_of_atoms": 0.5, "formation_energy_eV_per_atom": -0.509, "structure_is_from": "OQMD"}, {"formula": "HfZr3Pd2", "space_group": "P4mm", "share_of_atoms": 0.5, "formation_energy_eV_per_atom": -0.497, "structure_is_from": "OQMD"}], "energy_above_that_mixture_meV_per_atom": 1}, "structure": {"origin_choice": 2, "cell": {"a": 3.301, "c": 10.806}, "sites": [["Hf", "2c", 0.25, 0.25, 0.0909], ["Zr", "2c", 0.25, 0.25, 0.4055], ["Pd", "2c", 0.25, 0.25, 0.7549]], "relaxed_in": "r²SCAN", "before_relaxation": {"source": "a calculated one from the Open Quantum Materials Database", "space_group": "P4/nmm", "origin_choice": 2, "cell": {"a": 3.319, "c": 10.742}, "sites": [["Hf", "2c", 0.25, 0.25, 0.091], ["Zr", "2c", 0.25, 0.25, 0.4063], ["Pd", "2c", 0.25, 0.25, 0.7542]]}}, "notes_on_the_results": {"notes": ["Another structure of this formula, one from Alexandria in space group I4mm, lies 3 meV per atom below the crystal, which counts as a tie, and has nearly the same volume.", "No lower state came from starting with parallel or opposed spins."]}, "run_times": {"relaxation_and_ground_state": ["The learned potential PET-MAD, first guess at the structure, which DFT may not use (6 atoms): 16 s on 4 vCPUs (AMD EPYC).", "r²SCAN single point, 9 runs: from 7 s (6 atoms, 256 k-points, light settings) to 28 s (12 atoms, 128 k-points, spin-polarised, light settings) on 4 vCPUs (AMD EPYC), summing to 2.2 min.", "r²SCAN single point (12 atoms, 128 k-points, spin-polarised, light settings): 13 s on 16 vCPUs (AMD EPYC).", "r²SCAN relaxation (6 atoms, 324 k-points, 5 steps): 16 s on 4 vCPUs (AMD EPYC).", "r²SCAN single point with band energies (6 atoms, 392 k-points, bands at 198 k-points): 20 s on 4 vCPUs (AMD EPYC).", "r²SCAN single point with density of states (6 atoms, 144 k-points, 1,152-point k-mesh for the density of states): 10 s on 4 vCPUs (AMD EPYC).", "r²SCAN+SOC single point with density of states (6 atoms, 144 k-points, 1,152-point k-mesh for the density of states): 15 s on 16 vCPUs (AMD EPYC).", "Together these used 20 vCPU-minutes."]}}